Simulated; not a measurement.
{"formula": "Ba2Sr6Ni", "space_group": "Fm-3m", "property": "magnetic moments under pressure", "method": {"name": "r²SCAN, from cells of slightly less and more volume with the shape and atoms relaxed, at 0 K", "program": "dft", "known_error": "In our tests of r²SCAN on three strongly magnetic metals, the net moment's fall with pressure was within 12% of the measured one in two of them, but three times too small in YFe₂, and in 29 crystals whose d ln m/d ln V was 1 or more, another meta-GGA found no magnetic order in half, and typically differed by a factor of two in the rest."}, "caution": "Some of these results are doubtful; see the notes after them.", "values": {"log_moment_slope_with_log_volume": null, "hydrostatic_bulk_modulus_GPa": 11.8}, "structure": {"cell": {"a": 12.316}, "sites": [["Ba", "8c", 0.25, 0.25, 0.25], ["Sr", "24e", 0.241, 0, 0], ["Ni", "4a", 0, 0, 0]], "relaxed_in": "r²SCAN", "starting_structure": "a calculated one from the Alexandria database"}, "ground_state": {"method": "r²SCAN", "program": "dft", "energy_above_hull_meV_per_atom": 24, "magnetic_order": "ferromagnetic"}, "notes_on_the_results": {"notes": ["With 2% less and more volume (steps of 0.02 in ln V), and the shape and atoms relaxed, in the same magnetic order, the pressure changes by +0.25 and −0.23 GPa, which is a bulk modulus of 11.8 GPa.", "The integral of the spin density's size, which is 0.12 μB per atom, changes by −4.28% when squeezed and by +22.20% when stretched. Those make no single slope, as where the spin state changes. The squeezed side alone gives a d ln m/d ln V of 2.14 and the stretched side 11.10, and neither counts as a result.", "The remaining notes are on the crystal's structure and ground state.", "DFT often gives a metal weak moments that the real one lacks, so this one's may not be real."]}, "run_times": {"this_property": ["r²SCAN relaxation in a fixed cell, 3 runs (9 atoms, 6×6×6 k-mesh, spin-polarised): from 28 s (2 steps) to 34 s (3 steps) on 16 vCPUs (AMD EPYC), summing to 93 s."]}}